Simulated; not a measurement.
{"formula": "YBi2O4Br", "space_group": "P4/mmm", "property": "Bader charges", "method": {"name": "r²SCAN, with Bader's analysis of the density", "program": "our DFT code", "known_error": "In our tests on over 100 crystals, our DFT code's and VASP's mean charges of an element differed by 0.01 e in the median, and by about 0.3 e at most, in perchlorates, where our DFT code's match a calculation with all the electrons."}, "notes": ["A Bader charge is not an oxidation state: in a salt it's usually smaller, and in an alloy it also counts how the atoms share the space.", "Our own script averages the atoms' charges, and gives any maximum of the density on a bond between two like atoms of a non-metal or metalloid to those atoms.", "The values leave out spin–orbit coupling.", "The remaining notes are on the crystal's structure and ground state.", "The gap in r²SCAN is typically 20 to 30% too narrow, by our tests.", "With spin–orbit coupling a gap in r²SCAN is usually too narrow, so it needn't be nearer the real one than the gap without."], "structure": {"cell": {"a": 3.879, "c": 9.26}, "sites": [["Y", "1a", 0, 0, 0], ["Bi", "2h", 0.5, 0.5, 0.2679], ["O", "4i", 0, 0.5, 0.1488], ["Br", "1b", 0, 0, 0.5]], "relaxed_in": "r²SCAN", "starting_structure": "a measured one from the Crystallography Open Database"}, "values": {"mean_charges_e": {"Y": 2.29, "Bi": 1.87, "O": -1.32, "Br": -0.72}, "mean_basin_volumes_Å3": {"Y": 12.1, "Bi": 20.2, "O": 13.5, "Br": 32.9}}, "ground_state": {"method": "r²SCAN", "program": "our DFT code", "energy_above_hull_meV_per_atom": 0, "magnetic_order": "none"}, "run_times": {"this_property": ["Our DFT code, r²SCAN single point with Bader charges (8 atoms, 256 k-points): 9 s on 4 vCPUs (AMD EPYC)."]}}